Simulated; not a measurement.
{"formula": "La6AgAu5", "space_group": "Immm", "property": "plasma frequency and Fermi velocity", "method": {"name": "r²SCAN", "program": "The DFT code and BoltzTraP2 26.3.1", "known_error": "In our tests on 28 metals, its plasma frequencies missed the measured ones by 13% in the median and were mostly too high, most of all in the magnets Fe and FeSn, at 1.7 and 2.6 times the measured."}, "notes": ["BoltzTraP2 interpolated the bands from 2002 irreducible k-points. The sums over the Fermi surface are at 300 K, without spin–orbit coupling. The plasma frequency is Drude's, unscreened. All electrons are taken to have one mean free path λ, which isn't calculated. Correlations that make electrons heavier are left out."], "values": {"plasma_frequency_eV": 4.5, "rms_fermi_velocity_1e5_m_per_s": 5.42, "resistivity_times_mean_free_path_1e-16_ohm_m2": 14.3, "lowest_plasma_frequency_eV": 4.37, "highest_plasma_frequency_eV": 4.74, "resistivity_times_mean_free_path_along_best_axis_1e-16_ohm_m2": 12.9, "resistivity_times_mean_free_path_along_worst_axis_1e-16_ohm_m2": 15.1}, "structure": {"cell": {"a": 5.32, "b": 7.563, "c": 16.092}, "sites": [["La", "4g", 0, 0.2568, 0], ["La", "8l", 0, 0.2476, 0.3307], ["Ag", "2b", 0, 0.5, 0.5], ["Au", "2c", 0.5, 0.5, 0], ["Au", "4i", 0, 0, 0.1551], ["Au", "4j", 0.5, 0, 0.3312]], "relaxed_in": "r²SCAN", "starting_structure": "a calculated one from the Alexandria database"}, "ground_state": {"method": "r²SCAN", "program": "dft", "energy_above_hull_meV_per_atom": 50, "magnetic_order": "none"}, "notes_on_the_results": {"notes": ["The plasma frequency is 4.74 eV along a, 4.37 along c and 4.37 along b, with a root mean square of 4.50. On their own k-mesh, these sums have 0.71 states per eV and atom at the Fermi level.", "The resistivity times λ is 12.9 × 10⁻¹⁶ Ω m² along a, 15.0 along b and 15.1 along c, with a harmonic mean of 14.3."]}, "run_times": {"this_property": ["r²SCAN single point with band energies, 11 runs (12 atoms, 144 k-points): from 12 s (bands at 48 k-points) to 60 s (bands at 667 k-points) on 16 vCPUs (AMD EPYC), summing to 7.8 min.", "BoltzTraP2, band interpolation and Boltzmann transport, 5 runs (12 atoms, 10 bands): from 3 s (48 irreducible k-points) to 24 s (2,002 irreducible k-points) on 4 vCPUs (AMD EPYC), summing to 42 s.", "Together these used 2.1 vCPU-hours."]}}